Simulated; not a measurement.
{"material": "amorphous SiO₂/largely crystalline HfO₂ with an oxide layer of 50% Ho and 50% Lu", "family": "dipole layers between amorphous silica and largely crystalline hafnia", "design": {"dopant": "Lu", "codopant": "Ho", "share": 50}, "added_cations_1e14_per_cm2": {"Ho": 3.63, "Lu": 3.63}, "method": "Learned potentials made this structure. NEP89 quenched the two films, and PET-MAD relaxed them, and then, with every mass set to 25 u, melted the middle of the stack at 5000 K, held it at 3200 K for 4.5 ps, cooled it to 1400 K in 9 ps and then to 100 K, and relaxed it. r²SCAN in our DFT code at 500 eV (PAW, Γ point, dipole correction) then relaxed it for up to 12 steps, towards 0.12 eV/Å. Atoms tagged 0 stayed where the potentials put them, and those tagged 2 moved as one body. The undoped stacks' and crystalline oxides' values were calculated beforehand in our DFT code, with the same PAW files. A threshold shift is the vacuum step of a blank, which is the same stack with a layer of HfO₂, less this stack's. The learned potential is poor for open 4f shells, so it melted Y in place of Ho, and only the DFT relaxation tells the two apart. There Ho is trivalent, with its 4f electrons held in the core, so their levels are left out of the gap.", "check_against_measurements": "This method missed its check: for six elements, differences between mean shifts were 0.32 V off, where 0.25 was allowed and predicting no change gives 0.44. That supports a large change's direction, and not its size. The other quantities are unchecked. No measured shift was compared for Ho. No measured shift was compared for Lu.", "limits": "There is no silicon channel, gate metal or fixed charge, and the layer was put at the interface by hand. The potentials have no explicit long-range electrostatics. PET-MAD's energies favour large dipoles more than r²SCAN's do, so it probably exaggerates differences between layers. The slab's free faces can set its gap. The melt's height is fixed by an assumed volume for each oxide, which the added thickness mostly repeats.", "note": "This is one small glass. Its step scatters from glass to glass by 0.6 to 1.2 V, depending on the layer, so only the mean of many is a prediction. A state's shares are as our DFT code divides it among the atoms, and another division would give other shares.", "caution": "Some of these results are doubtful; see the notes after them.", "zero_of_the_shifts": "The blank only adds HfO₂ to HfO₂, which should shift nothing, yet its vacuum step lies 0.26 ± 0.05 V from that of the stack with no layer, for an unknown cause. So the zero of these shifts is unsure by about that much, and those from the blank were mostly more negative than the measured ones. This layer's mean shift is negative from the blank and positive from the stack with no layer, so the calculation doesn't show which way it moves a threshold.", "threshold_shift_of_all_cells_V": {"mean": -0.219, "standard_error": 0.072, "cells": 128, "mean_from_the_stack_with_no_layer": 0.046}, "r2SCAN": {"vacuum_step_hafnia_less_silica_eV": -1.867, "slab_gap_eV": 4.197, "highest_filled_state_shares": {"O": 0.92, "Si": 0.03, "Hf": 0.01, "Lu": 0.04, "Ho": 0.01}, "lowest_empty_state_shares": {"O": 0.4, "Si": 0.0, "Hf": 0.6, "Lu": 0.0, "Ho": 0.0}, "threshold_shift_V": 0.171, "largest_force_left_eV_per_angstrom": 0.202, "dopants": {"Ho": {"effective_coordination_number": 4.99, "oxygen_bond_angstrom": 2.238, "share_of_its_oxygens_on_Si": 0.28, "share_of_its_oxygens_on_Hf": 0.67}, "Lu": {"effective_coordination_number": 5.29, "oxygen_bond_angstrom": 2.225, "share_of_its_oxygens_on_Si": 0.58, "share_of_its_oxygens_on_Hf": 0.47}}, "Si_O_Si_bridges": 42, "oxygens_on_one_Si": 12, "O_O_bonds": 0}, "structure_from_the_learned_potentials": {"cell_angstrom": [10.5, 10.5, 29.0], "elements": "O O O O O Si Si O O O O O O O Si O O Si O O O Si Si Si Si O O Si O O O Si O Si O O O O O O O Si O O O Si O Si O O Si Si O O Si O Si O O Si Si O O O Si O Si O O Si O Si O O O O Hf Hf O Hf Hf O O O O O O O O Hf O O Hf Hf O Hf O Hf Hf O O O Hf O Hf Hf O Hf O Hf O O O O Hf O Hf Hf O Hf O Hf O Hf O O O O O O O O O O O O O O O Hf Hf Hf O O Lu Ho O Lu O O O Lu O O O O O Lu Ho Ho O O Ho O", "tags": "00010000110000011110000101110100111110010010011010111110110100111001111021121221221111122221212221111121122211212212122211121112221211222121211211111111111111111111", "positions_angstrom": [[8.595, 2.858, 5.245], [7.49, 2.323, 7.556], [4.572, 2.184, 7.84], [4.969, 6.188, 11.89], [8.938, 7.068, 8.497], [7.246, 3.088, 6.147], [4.482, 1.883, 6.251], [7.182, 4.684, 6.429], [7.533, 1.983, 11.617], [3.064, 0.698, 9.54], [0.291, 10.341, 7.91], [3.583, 8.041, 5.794], [9.866, 8.601, 6.204], [5.073, 6.066, 6.358], [10.054, 2.414, 5.848], [8.288, 4.305, 12.502], [2.517, 6.858, 11.668], [4.495, 1.414, 9.264], [4.571, 2.291, 10.611], [5.875, 2.416, 5.567], [7.478, 7.368, 6.395], [3.532, 6.531, 6.398], [8.811, 2.454, 8.478], [3.717, 6.939, 12.729], [6.568, 6.095, 6.932], [8.507, 3.543, 9.707], [1.702, 9.001, 10.208], [4.037, 2.268, 12.186], [2.935, 6.519, 7.918], [3.675, 4.904, 9.795], [10.207, 0.818, 5.51], [3.209, 9.513, 6.381], [3.895, 3.892, 12.281], [0.452, 8.929, 11.255], [0.744, 9.637, 12.644], [6.734, 9.676, 16.373], [9.027, 1.144, 9.352], [2.65, 5.409, 5.584], [6.499, 6.269, 8.553], [5.732, 0.346, 9.309], [4.184, 0.282, 6.006], [2.167, 3.931, 6.125], [1.128, 5.565, 9.855], [8.343, 9.506, 8.023], [10.048, 2.59, 7.458], [7.605, 7.035, 9.5], [6.224, 4.28, 10.921], [9.527, 10.202, 8.92], [7.993, 6.396, 10.863], [0.786, 3.398, 5.422], [4.655, 4.718, 11.077], [3.235, 8.295, 16.027], [9.739, 9.481, 10.331], [4.311, 8.974, 10.341], [1.07, 6.125, 11.402], [2.064, 4.099, 7.759], [3.016, 9.578, 9.552], [4.147, 8.407, 13.191], [1.741, 9.798, 5.786], [7.727, 3.563, 11.176], [8.673, 8.107, 7.228], [3.147, 9.31, 7.984], [0.041, 7.374, 11.503], [3.284, 5.995, 13.998], [5.824, 9.573, 10.326], [3.262, 2.797, 5.72], [2.335, 5.307, 8.83], [6.858, 8.457, 9.868], [6.228, 10.13, 11.828], [6.688, 1.033, 12.585], [7.285, 0.469, 13.983], [0.245, 10.005, 6.32], [3.917, 2.689, 23.688], [5.068, 2.748, 20.051], [7.013, 5.76, 16.62], [1.475, 2.688, 23.748], [9.171, 0.775, 19.592], [2.624, 4.438, 23.323], [9.125, 7.938, 21.734], [1.08, 6.15, 18.057], [0.036, 6.187, 22.224], [9.165, 9.693, 23.684], [5.093, 5.984, 20.107], [1.806, 5.213, 16.402], [10.332, 7.723, 17.884], [2.539, 9.894, 19.292], [4.543, 7.362, 15.851], [9.165, 2.692, 23.687], [6.723, 2.69, 23.741], [2.624, 0.938, 23.322], [6.404, 0.94, 21.923], [7.91, 6.276, 19.888], [7.87, 4.439, 23.315], [3.74, 4.392, 19.606], [1.475, 9.686, 23.747], [0.038, 2.69, 22.218], [9.127, 0.946, 21.73], [8.237, 7.741, 15.957], [3.644, 1.01, 19.603], [7.578, 1.182, 18.264], [4.859, 4.497, 17.879], [10.228, 0.878, 17.871], [2.624, 7.936, 23.324], [2.579, 8.042, 17.552], [7.945, 4.392, 15.385], [5.286, 6.19, 22.214], [6.4, 4.44, 21.924], [7.871, 7.939, 23.316], [7.82, 9.645, 19.74], [6.149, 2.666, 18.089], [3.877, 0.94, 21.736], [3.76, 9.772, 15.575], [6.724, 6.19, 23.74], [3.917, 9.692, 23.694], [9.095, 7.957, 19.579], [3.876, 7.944, 21.737], [3.579, 8.16, 19.517], [7.874, 0.94, 23.314], [1.152, 0.939, 21.932], [0.04, 9.687, 22.217], [10.42, 6.225, 20.053], [9.149, 4.533, 19.663], [2.623, 2.725, 19.029], [5.286, 2.69, 22.215], [9.363, 2.902, 15.72], [10.369, 4.518, 18.066], [9.904, 2.66, 20.082], [1.15, 4.44, 21.937], [1.477, 6.187, 23.755], [3.92, 6.19, 23.691], [10.309, 9.641, 20.079], [6.725, 9.69, 23.742], [4.979, 9.745, 20.098], [2.611, 6.128, 19.369], [9.122, 4.446, 21.732], [3.873, 4.444, 21.734], [9.165, 6.189, 23.695], [7.394, 4.073, 18.819], [1.152, 7.934, 21.935], [6.332, 9.694, 18.376], [5.286, 9.691, 22.218], [6.437, 6.167, 18.555], [4.98, 0.909, 18.097], [6.402, 7.941, 21.925], [7.111, 6.114, 12.664], [4.68, 5.269, 15.57], [6.351, 4.828, 14.277], [0.745, 9.629, 17.013], [9.288, 6.082, 15.262], [5.204, 7.928, 18.394], [7.148, 7.731, 14.281], [5.664, 9.283, 14.466], [2.834, 1.384, 12.699], [5.33, 1.789, 13.072], [9.411, 9.362, 15.892], [7.678, 7.872, 17.975], [0.776, 5.162, 12.631], [2.149, 10.382, 13.982], [8.266, 0.868, 15.92], [0.678, 2.639, 16.921], [6.715, 2.883, 16.212], [1.301, 0.835, 15.741], [1.04, 6.121, 14.503], [1.769, 8.217, 15.226]]}, "structure_after_r2SCAN": {"cell_angstrom": [10.5, 10.5, 29.0], "elements": "O O O O O Si Si O O O O O O O Si O O Si O O O Si Si Si Si O O Si O O O Si O Si O O O O O O O Si O O O Si O Si O O Si Si O O Si O Si O O Si Si O O O Si O Si O O Si O Si O O O O Hf Hf O Hf Hf O O O O O O O O Hf O O Hf Hf O Hf O Hf Hf O O O Hf O Hf Hf O Hf O Hf O O O O Hf O Hf Hf O Hf O Hf O Hf O O O O O O O O O O O O O O O Hf Hf Hf O O Lu Ho O Lu O O O Lu O O O O O Lu Ho Ho O O Ho O", "tags": "00010000110000011110000101110100111110010010011010111110110100111001111021121221221111122221212221111121122211212212122211121112221211222121211211111111111111111111", "positions_angstrom": [[8.595, 2.858, 5.245], [7.49, 2.323, 7.556], [4.572, 2.184, 7.84], [4.931, 6.207, 11.744], [8.938, 7.068, 8.497], [7.246, 3.088, 6.147], [4.482, 1.883, 6.251], [7.182, 4.684, 6.429], [7.503, 1.96, 11.368], [3.104, 0.688, 9.566], [0.291, 10.341, 7.91], [3.583, 8.041, 5.794], [9.866, 8.601, 6.204], [5.073, 6.066, 6.358], [10.054, 2.414, 5.848], [8.198, 4.147, 12.566], [2.498, 6.878, 11.309], [4.536, 1.369, 9.233], [4.672, 2.249, 10.585], [5.875, 2.416, 5.567], [7.478, 7.368, 6.395], [3.532, 6.531, 6.398], [8.811, 2.454, 8.478], [3.624, 6.999, 12.44], [6.568, 6.095, 6.932], [8.539, 3.583, 9.67], [1.656, 9.066, 10.194], [4.16, 2.184, 12.154], [2.935, 6.519, 7.918], [3.599, 4.804, 9.828], [10.207, 0.818, 5.51], [3.209, 9.513, 6.381], [4.018, 3.817, 12.33], [0.409, 8.964, 11.238], [0.66, 9.737, 12.589], [6.749, 9.704, 15.966], [9.04, 1.147, 9.351], [2.65, 5.409, 5.584], [6.499, 6.269, 8.553], [5.737, 0.253, 9.218], [4.184, 0.282, 6.006], [2.167, 3.931, 6.125], [1.012, 5.638, 9.656], [8.343, 9.506, 8.023], [10.048, 2.59, 7.458], [7.641, 6.951, 9.504], [6.225, 4.284, 10.865], [9.527, 10.202, 8.92], [8.086, 6.177, 10.792], [0.786, 3.398, 5.422], [4.654, 4.682, 11.053], [3.244, 7.926, 15.726], [9.674, 9.44, 10.315], [4.3, 8.899, 10.266], [1.026, 6.141, 11.2], [2.064, 4.099, 7.759], [2.998, 9.572, 9.541], [4.007, 8.458, 12.974], [1.741, 9.798, 5.786], [7.72, 3.566, 11.101], [8.673, 8.107, 7.228], [3.147, 9.31, 7.984], [0.059, 7.397, 11.564], [3.094, 6.0, 13.602], [5.812, 9.486, 10.245], [3.262, 2.797, 5.72], [2.335, 5.307, 8.83], [6.897, 8.351, 9.976], [6.163, 10.11, 11.732], [6.791, 0.994, 12.404], [7.535, 0.381, 13.666], [0.245, 10.005, 6.32], [3.785, 2.481, 23.138], [4.925, 2.529, 19.523], [7.491, 5.508, 16.312], [1.343, 2.48, 23.198], [9.076, 0.596, 19.078], [2.493, 4.23, 22.773], [8.993, 7.729, 21.184], [0.988, 5.9, 17.626], [-0.096, 5.979, 21.674], [9.034, 9.485, 23.134], [5.007, 5.767, 19.535], [1.728, 4.922, 15.934], [10.164, 7.399, 17.298], [2.428, 9.712, 18.688], [4.39, 6.795, 15.659], [9.033, 2.484, 23.137], [6.592, 2.482, 23.191], [2.492, 0.73, 22.772], [6.272, 0.732, 21.373], [7.777, 6.085, 19.303], [7.739, 4.231, 22.765], [3.693, 4.19, 19.046], [1.343, 9.478, 23.197], [-0.094, 2.481, 21.668], [8.995, 0.738, 21.18], [8.326, 7.574, 15.569], [3.542, 0.834, 19.026], [7.489, 1.016, 17.854], [4.801, 4.259, 17.268], [10.126, 0.776, 17.36], [2.492, 7.728, 22.774], [2.446, 7.694, 17.198], [8.008, 4.161, 14.818], [5.154, 5.982, 21.664], [6.268, 4.232, 21.374], [7.739, 7.731, 22.766], [7.719, 9.452, 19.274], [6.08, 2.482, 17.506], [3.745, 0.732, 21.186], [3.908, 9.38, 15.44], [6.592, 5.982, 23.19], [3.785, 9.484, 23.144], [8.954, 7.751, 19.032], [3.744, 7.736, 21.187], [3.497, 7.946, 19.021], [7.742, 0.732, 22.764], [1.021, 0.731, 21.382], [-0.092, 9.479, 21.667], [10.293, 6.036, 19.522], [9.008, 4.322, 19.118], [2.522, 2.545, 18.403], [5.155, 2.481, 21.665], [9.475, 2.757, 15.249], [10.319, 4.263, 17.61], [9.808, 2.464, 19.58], [1.019, 4.232, 21.387], [1.345, 5.979, 23.205], [3.788, 5.982, 23.141], [10.229, 9.418, 19.47], [6.593, 9.482, 23.192], [4.836, 9.588, 19.574], [2.489, 5.851, 18.946], [8.99, 4.238, 21.182], [3.741, 4.236, 21.184], [9.034, 5.981, 23.146], [7.238, 3.809, 18.416], [1.02, 7.726, 21.385], [6.247, 9.55, 17.893], [5.154, 9.483, 21.668], [6.346, 5.986, 17.918], [4.887, 0.754, 17.556], [6.27, 7.733, 21.375], [7.063, 6.123, 12.585], [4.288, 4.844, 14.957], [6.203, 4.834, 14.085], [0.781, 9.463, 16.773], [9.209, 6.014, 14.533], [5.112, 7.773, 17.92], [7.07, 7.751, 14.003], [5.731, 9.358, 14.127], [2.977, 1.293, 12.677], [5.464, 1.711, 13.036], [9.455, 9.218, 15.559], [7.521, 7.772, 17.468], [0.787, 5.044, 12.309], [2.292, 10.13, 13.809], [8.411, 0.746, 15.623], [0.762, 2.498, 16.488], [6.838, 2.64, 15.706], [1.51, 0.61, 15.549], [0.909, 6.024, 14.162], [1.793, 8.04, 14.888]]}, "notes_on_the_results": {"known_limit": "Where our DFT code holds a lanthanide's 4f shell in the core, it uses pslibrary's PAW files with an added f projector. That projector was set by agreement with VASP, so a repeat in VASP isn't wholly independent. "}, "run_times": ["melt and quench of 2 cells with the learned potential PET-MAD, 64 runs (164 atoms): 3,390 to 8,119 s each on 4 vCPUs (AMD EPYC).", "r²SCAN relaxation in our DFT code, 128 runs (164 atoms): 139 to 1,400 s each on 16 vCPUs (AMD EPYC, Intel Xeon).", "HSE06 single point in our DFT code, 4 runs (164 atoms): 642 to 1,086 s each on 16 vCPUs (AMD EPYC, Intel Xeon)."]}